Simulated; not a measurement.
{"formula": "LiBaNpO5", "space_group": "C2/c", "property": "relaxed structure and formation energy", "method": {"name": "r²SCAN", "program": "dft", "known_error": "On compounds of Pa to Cm in our tests, with or without rVV10, it missed over 50 measured formation enthalpies by 0.07 to 0.08 eV per atom and 147 volumes by 2.2% on average."}, "notes": ["A learned potential took the relaxation's first steps, and DFT finished it. No distortion of lower symmetry was looked for, except any that an order of spins or orbitals brings, so the crystal may be unstable against one.", "The values with spin–orbit coupling rest on a further run, with no atom moved. All the others leave it out. With Pa to Cm we haven't tested the coupling's effect on the formation energy against measurement, and it can differ much between functionals and between programs.", "The hull is built from a list of measured and predicted phases of these elements, in the same method. Most of those were relaxed by a learned potential and then loosely by DFT, which in a few left the potential's cell as it was.", "In our tests the cohesive energies of Th to Cm missed by up to 1 eV per atom.", "A label such as O1 counts that element's sites, in the structure's order.", "The formation energy is relative to bcc Li, bcc Ba, α-Np and O₂ molecules.", "Our list of phases has no other structure of this formula, so none was compared.", "Neptunium has no stable isotope, so this crystal is radioactive.", "Where empty 5f levels set the gap, that in r²SCAN can be far narrower than a hybrid functional's, and we haven't tested it against measurement.", "With spin–orbit coupling a gap in r²SCAN is usually too narrow, so it needn't be nearer the real one than the gap without."], "structure": {"cell": {"a": 7.135, "b": 9.743, "c": 8.055, "beta": 113.21}, "sites": [["Li", "4e", 0, 0.306, 0.25], ["Ba", "4e", 0, 0.6673, 0.25], ["Np", "4a", 0, 0, 0], ["O", "4e", 0, 0.9324, 0.25], ["O", "8f", 0.0866, 0.1881, 0.0878], ["O", "8f", 0.2165, 0.4447, 0.4136]], "relaxed_in": "r²SCAN", "before_relaxation": {"source": "a calculated one from the Alexandria database", "space_group": "C2/c", "cell": {"a": 7.335, "b": 9.854, "c": 8.169, "beta": 114.89}, "sites": [["Li", "4e", 0, 0.3056, 0.25], ["Ba", "4e", 0, 0.6705, 0.25], ["Np", "4a", 0, 0, 0], ["O", "4e", 0, 0.9379, 0.25], ["O", "8f", 0.0848, 0.1894, 0.0848], ["O", "8f", 0.218, 0.446, 0.4053]]}}, "values": {"formation_energy_eV_per_atom": -2.823, "energy_above_hull_meV_per_atom": 49, "cohesive_energy_eV_per_atom": 5.59, "band_gap_eV": 1.27, "gap_is_direct": true, "least_direct_gap_eV": 1.27, "density_g_per_cm3": 5.95, "volume_Å3_per_atom": 16.08, "magnetic_order": "none", "formation_energy_with_spin_orbit_eV_per_atom": -2.871, "band_gap_with_spin_orbit_eV": 0.97, "least_direct_gap_with_spin_orbit_eV": 0.97, "dimensions_of_bonding": 3, "is_polar": false, "nearest_neighbours_Å": {"Np–O": 1.94, "Li–O": 2.01, "Ba–O": 2.58}, "neighbours": {"Li": "4 O (2 at 2.01 and 2 at 2.08 Å) [LiO₄ tetrahedron, angles 99 to 116°]", "Ba": "7 O at 2.58 to 2.91 Å", "Np": "6 O (2 at 1.94, 2 at 1.97 and 2 at 2.12 Å) [NpO₆ octahedron, angles 86 to 94°]", "O1": "2 Np at 2.12 Å (144° apart) and 1 Ba at 2.58 Å", "O2": "1 Np at 1.97 Å, 1 Li at 2.01 Å and 2 Ba at 2.72 and 2.91 Å", "O3": "1 Np at 1.94 Å, 1 Li at 2.08 Å and 1 Ba at 2.69 Å"}, "shortest_distances_of_other_pairs_Å": {"Li–Ba": 3.52, "Li–Np": 3.6, "Ba–Np": 3.71}, "lowest_mixture_of_other_formulas": [{"formula": "BaNpO4", "space_group": "Pbcm", "share_of_atoms": 0.45, "formation_energy_eV_per_atom": -3.286, "structure_is_from": "the Materials Project"}, {"formula": "Li4NpO5", "space_group": "I4/m", "share_of_atoms": 0.25, "formation_energy_eV_per_atom": -2.626, "structure_is_from": "the Materials Project"}, {"formula": "LiBa2NpO6", "space_group": "Fm-3m", "share_of_atoms": 0.25, "formation_energy_eV_per_atom": -2.941, "structure_is_from": "our own calculations"}, {"formula": "O2", "space_group": "C2/m", "share_of_atoms": 0.05, "formation_energy_eV_per_atom": -0.028, "structure_is_from": "the Materials Project"}], "energy_above_that_mixture_meV_per_atom": 49}, "notes_on_the_results": {"notes": ["Through its 4 O, Li shares an edge with 1 Ba, and corners with 4 Ba and 4 Np. Through its 7 O, Ba shares edges with 1 Li, 2 Ba and 4 Np, and corners with 4 Li. Through its 6 O, Np shares edges with 4 Ba, and corners with 4 Li and 2 Np (Np–O–Np 144°).", "No moments survive from a start with parallel spins.", "The band gap is direct, at the zone-boundary point k = (0, 1, 0). Here k is in the reciprocal axes of the conventional cell."]}, "run_times": {"relaxation_and_ground_state": ["The learned potential PET-OMat, first guess at the structure, which DFT may not use (16 atoms): 11 s on 4 vCPUs (Intel Xeon).", "r²SCAN single point, 2 runs (16 atoms): 20 s (24 k-points) and 71 s (45 k-points, spin-polarised) on 4 vCPUs (Intel Xeon).", "r²SCAN single point, 2 runs (16 atoms): 17 s (180 k-points) and 46 s (45 k-points, spin-polarised) on 16 vCPUs (Intel Xeon).", "r²SCAN relaxation (16 atoms, 45 k-points, 11 steps): 45 s on 16 vCPUs (Intel Xeon).", "r²SCAN single point with band energies, 2 runs (16 atoms, 45 k-points): 12 s (bands at 43 k-points) and 17 s (bands at 109 k-points) on 16 vCPUs (Intel Xeon).", "r²SCAN single point with band energies (16 atoms, 45 k-points, bands at 33 k-points): 31 s on 4 vCPUs (Intel Xeon).", "r²SCAN+SOC single point with band energies, 2 runs (16 atoms, 24 k-points): 49 s (bands at 12 k-points) and 3.4 min (with a search for the band edges over many further k-points) on 16 vCPUs (Intel Xeon).", "Together these used 1.9 vCPU-hours."]}}